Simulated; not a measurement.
{"formula": "La6Mg2ON", "space_group": "Fm-3m", "property": "relaxed structure and formation energy", "method": {"name": "r²SCAN+rVV10", "program": "dft"}, "notes": ["A learned potential took the relaxation's first steps, and DFT finished it. No distortion of lower symmetry was looked for, except any that an order of spins or orbitals brings, so the crystal may be unstable against one.", "The hull is built from a list of measured and predicted phases of these elements, in the same method. Most of those were relaxed by a learned potential and then loosely by DFT, which in a few left the potential's cell as it was.", "The states at the Fermi level are averaged over about 0.1 eV.", "Our list of phases has no other structure of this formula, so none was compared."], "structure": {"cell": {"a": 10.259}, "sites": [["La", "24e", 0.2522, 0, 0], ["Mg", "8c", 0.25, 0.25, 0.25], ["O", "4a", 0, 0, 0], ["N", "4b", 0.5, 0.5, 0.5]], "relaxed_in": "r²SCAN+rVV10", "before_relaxation": {"source": "a calculated one from the Alexandria database", "space_group": "Fm-3m", "cell": {"a": 10.287}, "sites": [["La", "24e", 0.2526, 0, 0], ["Mg", "8c", 0.25, 0.25, 0.25], ["O", "4a", 0, 0, 0], ["N", "4b", 0.5, 0.5, 0.5]]}}, "values": {"formation_energy_eV_per_atom": -1.045, "energy_above_hull_meV_per_atom": 0, "cohesive_energy_eV_per_atom": 4.71, "band_gap_eV": 0.0, "states_at_fermi_level_per_eV_per_atom": 0.78, "unenhanced_sommerfeld_coefficient_mJ_per_K2_per_mol_of_atoms": 1.83, "density_g_per_cm3": 5.61, "volume_Å3_per_atom": 26.99, "magnetic_order": "none", "dimensions_of_bonding": 3, "is_polar": false, "nearest_neighbours_Å": {"La–N": 2.54, "La–O": 2.59, "La–Mg": 3.63}, "neighbours": {"La": "1 N at 2.54 Å, 1 O at 2.59 Å (N–La–O 180°), 8 La (4 at 3.59 and 4 at 3.66 Å) and 4 Mg at 3.63 Å", "Mg": "12 La at 3.63 Å [cuboctahedron]", "O": "6 La at 2.59 Å [OLa₆ octahedron]", "N": "6 La at 2.54 Å [NLa₆ octahedron]"}, "lowest_mixture_of_other_formulas": [{"formula": "La3MgN", "space_group": "Pm-3m", "share_of_atoms": 0.5, "formation_energy_eV_per_atom": -0.729, "structure_is_from": "Alexandria"}, {"formula": "La3MgO", "space_group": "Pm-3m", "share_of_atoms": 0.5, "formation_energy_eV_per_atom": -1.332, "structure_is_from": "Alexandria"}], "energy_above_that_mixture_meV_per_atom": -14}, "notes_on_the_results": {"notes": ["The formation energy is relative to double hcp La, hcp Mg, O₂ molecules and N₂ molecules.", "The relaxed crystal is itself among the listed phases, one from Alexandria.", "No lower state came from starting with parallel spins."], "on_the_method": {"known_error": "On compounds with a large volume per atom in our tests, it missed measured formation enthalpies by 0.06 eV per atom and volumes by 1.7% on average. Its competing phases and elements may have used any of our builds. Put on one zero, their energies agreed within 0.13 meV per atom in nine of ten, but about one magnetic run in fifty ended in another state."}}, "run_times": {"relaxation_and_ground_state": ["The learned potential PET-MAD, first guess at the structure, which DFT may not use (10 atoms): 11 s on 4 vCPUs (AMD EPYC).", "r²SCAN+rVV10 single point, 5 runs (10 atoms): from 11 s (5×5×5 k-mesh, light settings) to 17 s (7×7×7 k-mesh) on 4 vCPUs (AMD EPYC), summing to 69 s.", "r²SCAN+rVV10 relaxation (10 atoms, 5×5×5 k-mesh, 4 steps): 13 s on 4 vCPUs (AMD EPYC).", "r²SCAN+rVV10 single point with band energies (10 atoms, 6×6×6 k-mesh, bands at 47 k-points): 8 s on 16 vCPUs (AMD EPYC).", "Together these used 8.3 vCPU-minutes."]}}